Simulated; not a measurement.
{"formula": "Tl2SeI2Br4", "space_group": "I4/m", "property": "electric field gradients and quadrupole couplings", "method": {"name": "r²SCAN+rVV10", "program": "dft", "known_error": "In our tests on 74 crystals, 83 quadrupole couplings of various elements lay typically 10% from the measured ones, and within 25% four times in five, though small ones can be far off."}, "notes": ["The gradients are for atoms at rest. Vzz is the tensor's principal value of largest size. A coupling is the size of eQVzz/h, for the isotope's tabulated quadrupole moment Q (Stone, IAEA, INDC(NDS)-0833, 2021).", "Spin–orbit coupling is left out, which can move the gradients at and beside Tl and I. In our tests it moved some heavy elements' by next to nothing, and Bi's in Bi₂Se₃ by over half.", "We haven't compared a gradient at Tl with measurement, so the known error doesn't cover it.", "The remaining notes are on the crystal's structure and ground state.", "Without spin–orbit coupling, the gap in r²SCAN+rVV10 of a halide of Tl or Pb is typically about 10% too narrow."], "values": {"sites": {"Tl": {"Vzz_1e21_V_per_m2": 0.78, "asymmetry": 0.0}, "Se": {"Vzz_1e21_V_per_m2": -9.59, "asymmetry": 0.0}, "I": {"Vzz_1e21_V_per_m2": 63.9, "asymmetry": 0.0, "isotope": "127I", "quadrupole_coupling_size_MHz": 1063, "highest_NQR_line_MHz": 319}, "Br": {"Vzz_1e21_V_per_m2": 45.7, "asymmetry": 0.09, "Vzz_axis": "at right angles to c (towards a neighbouring Se)", "isotope": "79Br", "quadrupole_coupling_size_MHz": 341, "highest_NQR_line_MHz": 171}}}, "structure": {"cell": {"a": 7.244, "c": 11.211}, "sites": [["Tl", "4d", 0, 0.5, 0.25], ["Se", "2a", 0, 0, 0], ["I", "4e", 0, 0, 0.2504], ["Br", "8h", 0.1969, 0.2974, 0]], "relaxed_in": "r²SCAN+rVV10", "starting_structure": "a calculated one, made by putting other elements into a structure from the Materials Project or the Crystallography Open Database and relaxing it with the learned potential PET-OMat"}, "ground_state": {"method": "r²SCAN+rVV10", "program": "dft", "energy_above_hull_meV_per_atom": 20, "magnetic_order": "none"}, "notes_on_the_results": {"notes": ["Among the atoms of Br, Vzz lies along 2 different directions.", "By Löwdin's projections, Br's p orbital along the axis of Vzz holds 1.49 electrons, and the two across it 1.89 each on average. These counts move charge from anions to cations, so they compare only between sites with like neighbours, and to about 0.03 electron. In our tests such counts followed large changes of a gradient, but not always those of about 10%."]}, "run_times": {"this_property": ["r²SCAN+rVV10 single point with electric field gradients (9 atoms, 5×5×5 k-mesh): 30 s on 4 vCPUs (Intel Xeon).", "r²SCAN+rVV10 single point (9 atoms, 5×5×5 k-mesh): 29 s on 4 vCPUs (Intel Xeon).", "Together these used 3.9 vCPU-minutes."]}}